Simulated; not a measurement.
{"formula": "CuInSe2", "space_group": "I-42d", "property": "the elastic constants, and the bulk, shear and Young's moduli", "method": {"name": "small strains, starting from the crystal as relaxed in BEEF-vdW", "program": "VASP 6.6.1", "run_in": "BEEF-vdW", "as_run": ["VASP strained the relaxed crystal, in BEEF-vdW."], "in_general": "The cell is strained slightly along each independent direction, its atoms are relaxed, and the elastic constants are read from the stresses, in the ground state's own method and magnetic order. The moduli are Hill's means for a dense polycrystal at 0 K. They say how a perfect crystal gives at first, and nothing of when it yields or breaks. Our DFT code, VASP or ABINIT gives the forces and stresses, and our own scripts fit the constants to them. Outside our DFT code they also relax the atoms, and they correct VASP's stress for its cutoff."}, "notes": ["VASP strained the relaxed crystal, in BEEF-vdW."], "values": {"bulk_modulus_in_GPa": 48, "shear_modulus_in_GPa": 20, "Young's_modulus_in_GPa": 53}, "structure": {"cell": {"a": 5.925, "c": 11.923}, "sites": [["Cu", "4a", 0, 0, 0], ["In", "4b", 0, 0, 0.5], ["Se", "8d", 0.2214, 0.25, 0.125]], "relaxed_in": "BEEF-vdW", "starting_structure": "a measured one from the Crystallography Open Database"}, "notes_on_the_results": {"notes": ["Elastic constants in GPa (atoms relaxed under strains of about 2%, x along a and y in the plane of a and b): C₁₁ = 63.9, C₁₂ = 40.3, C₁₃ = 40.5, C₃₃ = 64.8, C₄₄ = 28.2, C₆₆ = 28.1.", "A polycrystal, by Hill's mean: bulk modulus 48.4 GPa, shear modulus 20.0 GPa, Young's modulus 52.6 GPa, Poisson's ratio 0.32."]}, "run_times": {"this_calculation": ["The learned potential PET-OMat, finite-difference Hessian to precondition DFT's relaxation, 4 runs (8 atoms): 9 to 14 s each on 4 vCPUs (AMD EPYC), summing to 41 s.", "VASP, BEEF-vdW relaxation in a fixed cell for the elastic constants, 4 runs (8 atoms, 12×12×12 k-mesh, 3 steps): 14 to 46 min each on 16 vCPUs (AMD EPYC), summing to 2.1 h.", "Together these used 33 vCPU-hours."]}}